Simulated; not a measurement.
{"formula": "Cu2MnBr8", "space_group": "P-1", "property": "magnetic ground state among collinear orders", "method": {"name": "r²SCAN+U+rVV10 (U = 1.7 eV on Mn)", "program": "dft", "known_error": "On oxides and halides with a U in our tests, it told rightly whether a magnet has a net moment or is an antiferromagnet in 158 of 184, missed measured ordered moments by 0.3 μB on average, and gave an order to 10 of 11 that really have none. Its competing phases and elements may have used any of our builds. Put on one zero, their energies agreed within 0.13 meV per atom in nine of ten, but about one magnetic run in fifty ended in another state."}, "notes": ["The moments are spins alone, and a site's is that within a sphere whose radius is about 0.4 of its atom's shortest bond.", "A label such as Br1 counts that element's sites, in the structure's order.", "r²SCAN binds monovalent Cu in halides too weakly against divalent Cu and the metal, by 0.3 to 0.5 eV for each Cu atom in our tests against measurement. So it makes the real CuCl, CuBr and CuI unstable, and halides with less Cu too stable."], "caution": "Some of these results are doubtful; see the notes after them.", "values": {"magnetic_order": "antiferromagnetic", "kind_of_order_is_decided_in_this_method": true, "net_moment_μB_per_formula_unit": 0.0, "site_moments_μB": {"Cu": [0.44, -0.44], "Mn": [4.51, -4.51], "Br1": [0.05, -0.05], "Br3": [0.06, -0.06], "Br4": [0.08, -0.08], "Br2": [0.07, -0.07]}, "list_of_orders": [{"order": "the ground state's order (spins opposed in none of the Mn–Mn pairs at 6.46 Å, none at 7.13 Å and all at 7.22 Å)", "energy_meV_per_magnetic_atom": -70}, {"order": "spins opposed in all of the Mn–Mn pairs at 6.46 Å, none at 7.13 Å and none at 7.22 Å", "energy_meV_per_magnetic_atom": -66}, {"order": "spins opposed in none of the Mn–Mn pairs at 6.46 Å, all at 7.13 Å and none at 7.22 Å", "energy_meV_per_magnetic_atom": -65}, {"order": "spins opposed in all of the Mn–Mn pairs at 6.46 Å, all at 7.13 Å and all at 7.22 Å", "energy_meV_per_magnetic_atom": -62}, {"order": "parallel spins", "energy_meV_per_magnetic_atom": 0}]}, "structure": {"cell": {"a": 6.46, "b": 7.126, "c": 7.22, "alpha": 82.47, "beta": 65.81, "gamma": 89.12}, "sites": [["Cu", "2i", 0.4363, 0.7677, 0.117], ["Mn", "1a", 0, 0, 0], ["Br", "2i", 0.0472, 0.8151, 0.3268], ["Br", "2i", 0.1862, 0.3252, 0.0446], ["Br", "2i", 0.3545, 0.5827, 0.4596], ["Br", "2i", 0.4167, 0.8948, 0.7959]], "relaxed_in": "r²SCAN+U+rVV10 (U = 1.7 eV on Mn)", "starting_structure": "a calculated one from the Alexandria database"}, "ground_state": {"method": "r²SCAN+U+rVV10", "program": "dft", "energy_above_hull_meV_per_atom": 67}, "notes_on_the_results": {"notes": ["By their coarse meshes of k-points, the list's energies can be several meV off. The list's structure is the one to which the ground state's order relaxed, which favours that order. Once they have relaxed too, others can lie far closer to it.", "The crystal's relaxation began in space group C2/m with 11 atoms in the primitive cell, and didn't keep that symmetry.", "Spins are parallel out to 7.13 Å, and opposed in all of the Mn–Mn pairs at 7.22 Å and in all at 7.46 Å. The spins form alternating (001) layers, 6.5 Å apart.", "This is the lowest state found from 34 collinear starts. The list's distances and energies, per Mn, are from rougher runs with fewer k-points, on one structure close to the final one. With the two compared states relaxed and with the full k-points, this state lies 45 meV per Mn below the state whose large Mn spins are parallel. The list leaves out further states.", "Its pattern of spins and the list's orders tell only of the spins on Mn. Those on Cu can lie either way too, and much of the energy between two states may be their coupling.", "Parallel spins end 585 meV per Mn lower from a later start than from their first one, which may come from another structure, other moments or another filling of the orbitals.", "The crystal has moments on Cu, which has no U, and in our tests on such compounds the gap in r²SCAN+U+rVV10 was typically a third of HSE06's."]}}